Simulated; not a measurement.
{"formula": "Au6AlBi", "space_group": "P4/mmm", "property": "band gap", "method": {"name": "HSE06, without phonons or spin–orbit coupling, but for the values that name the coupling", "program": "dft", "known_error": "In our tests HSE06 closed several narrow gaps, of up to 0.3 eV, and an optical one of 0.75 eV. A zero can also be false where the real crystal has a lower symmetry."}, "structure": {"cell": {"a": 3.946, "c": 10.352}, "sites": [["Au", "2g", 0, 0, 0.3676], ["Au", "4i", 0, 0.5, 0.1658], ["Al", "1c", 0.5, 0.5, 0], ["Bi", "1d", 0.5, 0.5, 0.5]], "relaxed_in": "r²SCAN", "starting_structure": "a calculated one from the Alexandria database"}, "values": {"band_gap_eV": 0.0, "band_gap_with_spin_orbit_eV": 0.0}, "ground_state": {"method": "r²SCAN", "program": "dft", "energy_above_hull_meV_per_atom": 47, "band_gap_eV": 0.0, "band_gap_with_spin_orbit_eV": 0.0, "magnetic_order": "none"}, "notes_on_the_results": {"notes": ["When HSE06 is made self-consistent with spin–orbit coupling, there is still no gap."]}, "run_times": {"this_property": ["HSE06 single point with band energies (8 atoms, 147 k-points, bands at 12 k-points): 39 s on 16 vCPUs (AMD EPYC).", "r²SCAN+SOC single point with band energies (8 atoms, 196 k-points, with a search for the band edges over many further k-points): 22 s on 16 vCPUs (AMD EPYC).", "HSE06+SOC single point with band energies (8 atoms, 147 k-points, bands at 4 k-points): 2.5 min on 32 vCPUs (AMD EPYC).", "Together these used 95 vCPU-minutes."]}}